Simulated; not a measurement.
{"film": "amorphous In₂O₃ (in cells of 150 atoms)", "defect": "an oxygen vacancy", "series": "Oxygen vacancies in amorphous In₂O₃ (in cells of 150 atoms), from site to site", "method": "Plane-wave PAW DFT in our DFT code, at the one k-point (¼, ¼, ¼) and at the film's own fixed lattice. r²SCAN found the structures, with the middle of a smooth cutoff at 330 eV in the searches and then at 540 eV. HSE06, DD-PBE0 and HISS are single points at those structures, at 510 eV. DD-PBE0 has 1/ε∞ = 0.238 of exact exchange, by the film's calculated ε∞, and HISS is a double range-separated hybrid. An even number of electrons was relaxed without spin, and then tested for a lower magnetic state in r²SCAN, but in the hybrids only at saddles with a narrow gap. \"HSE06, relaxed\" is no single point, but has each structure converged again in HSE06. At each charge DFT relaxed starting structures about the site, and for a full shell that stayed there a learned potential proposed more. The lowest form at the site was taken, which needn't be the lowest in the cell. Where hops were searched, it then settled, step by step, into any lower minimum that it reaches with its electrons kept, either over less than 0.2 eV or, if that minimum is no hop away, by a way no higher than its lowest hop. Values are for the settled form unless they say otherwise. A vacancy lies at that O site of the perfect film which is left over when all O are matched to those by the least movement, so it can move while trapped electrons stay on some of the same metals. An ionised one often settles at another site, and its main level then includes that move. Annealing, which wasn't done, would let an ionised one find lower sites and the glass close up further about it, and so raise its levels. Where no other start held two electrons, some moved metals or an O by 1 to 3 Å to make room for them, and how fast such a form arises is unknown. A formation energy has the Fermi level at the conduction edge, counts O from ½O₂ and H from ½H₂ at rest, and has Kumagai and Oba's correction for a charge's images. A level (q/q′) is the Fermi level at which those charges tie. Levels are counted from the same method's conduction edge in the perfect cell, with its atoms at rest, so a negative one is in the gap and a positive one in the band. That edge is at Γ, from a 2×2×2 mesh. Electrons that spread over more than a quarter of the atoms are the band's, and give no value. Atoms' shares and charges, lengths and harmonic wavenumbers are r²SCAN's. A free energy adds the ideal gas and three modes for each atom that comes or goes, and no other change in the film's vibrations or edges. To see whether the glass itself had relaxed, each full shell's form was undone, with any missing O put back in the best of up to 25 holes. A form one hop away wasn't, and may include such a gain. It's the end of one of the lowest few hops, and others may end lower. A metal counts as bonded to O and to H within 2.65 and 2.45 Å for In. A bond to O is broken or made if it passes that by 0.15 Å on both sides. Coordinates are in Å from the O, the vacant site, the H or the middle of two H.", "film's_making": "The film is modelled by 6 cubic and periodic cells of 150 atoms, with no surface and no hydrogen of their own. They're fully oxidised (In at +3), so no cation dopes them, and they have no carriers. A learned potential cooled each from a melt, at 30 K/ps from 1,900 to 700 K, at no pressure. 6 more of this film's cells were dropped for beginning to crystallise. r²SCAN relaxed the cells to zero pressure, though a cube keeps a shear stress, mostly of 1 to 2 GPa, and aged them: it put a vacancy (neutral, and +2) or a proton at each O, or a hydride beside each metal atom, relaxed, undid that and relaxed again, and kept forms that were over 0.04 eV lower with no O–O or metal–metal bond. A wider search can still find lower ones. A sputtered or ALD film isn't made so, and its structure may differ.", "known_errors": "A random sample of defects was repeated, across some tens of amorphous oxides of In or Sn with various other cations. At the same structures, 34 r²SCAN levels differed in VASP by 0.03 eV, and 70 formation energies by 0.05 (root mean squares; 2 and 4% of the gap). From each method's conduction edge, 136 levels lay on average 0.53 eV higher in r²SCAN than in the RPA with G₀W₀'s edge, and 0.38 higher in HSE06 (20 and 14% of G₀W₀'s gap). DD-PBE0's and HISS's differed from the RPA's by 2 and 4% of it (root mean squares), though their gaps are 19 and 23% wider. None of those was a one-electron level, or that of a hydroxyl's own search. The following tests are of the same methods in amorphous In–Ga–Zn oxides, and not in this film. At 34 sites r²SCAN's search was repeated with twice the effort and another seed. Of their 60 forms, 49 kept their energy within 0.05 eV. Seven came out lower, by up to 0.4 eV (about 30% of r²SCAN's gap), and four higher, by up to 0.75. Forms in five compositions were relaxed again in cells eight times as large, in r²SCAN at the lower cutoff and with no new search. Some bare vacancies then gave their electrons to the band, and fell by 0.4 to 1.5 eV (30% of r²SCAN's gap or more), so the small cell can hold forms that a film wouldn't. They were all three neutral ones whose filled level lay within 0.3 eV of the conduction edge, three of 13 from there to 0.7, and seven of nine at +1 within 0.6, but none of 13 deeper forms. With electrons kept at the defect, 39 levels moved by 0.05 eV (root mean square; 4% of that gap), and 81 formation energies by 0.06, but 20 others, in which more than five atoms move over 0.5 Å, by 0.18 (15%). Where the ionised vacancy barely stays at its site, how far it settles depends on the search. ", "lab_check": "Nothing that this method gives for defects in this film has been checked against measurements. Against six measured amorphous oxides with Sn or Mg, HSE06's gaps were on average 31% too narrow, and HISS's and DD-PBE0's 12 and 15% off (root mean squares). What follows is of the same method in oxides of In, Ga and Zn alone. We found no measured thermodynamic level or formation energy of this defect in an amorphous film, so those and their trends with composition are unchecked. In crystalline ZnO, each method makes the vacancy deep, with no stable +1 charge, as is observed. Its filled level's depth there was 32% (1.0 eV) less than its absorption peak's energy in HSE06, which misses our bar of 0.8 eV, and 9 to 11% less in DD-PBE0 and HISS. With no bar set, 53 neutral vacancies' filled levels in amorphous InGaZnO₄ were compared with the mean optical depths of states in two sorts of transistor, which were put down to vacancies only by comparison with DFT. On average HSE06's were 17 and 31% too shallow, DD-PBE0's 36 and 13% too deep, and HISS's within 15%. HSE06's gap of amorphous InGaZnO₄ is 21% under measured ones, and DD-PBE0's and HISS's are 8 to 9% over.", "cell": {"atoms": "In60 O90", "side_Å": 12.61, "film's_density_g/cm³": 7.01}, "site": "cell 2, site 144 (In3), an O that was chosen at random, apart from its cell's others", "that_O_in_the_perfect_film": {"its_metals_(and_how_many_O_each_has)": "In at 2.08 Å (5 O), In at 2.09 Å (5 O), In at 2.13 Å (5 O)", "Bader_charge_e": -1.28, "electron's_potential_energy_over_the_mean_at_O_eV": -0.25, "atoms_within_3.5_Å_xyz": "O 0.00 0.00 0.00; In -0.94 -1.63 0.89; In 1.58 0.18 1.36; In -0.96 1.90 -0.09; In 0.56 -1.54 -2.09; O 1.15 2.32 -0.71; O 1.09 -1.99 1.61; O -2.56 0.98 0.90; O -0.79 -2.64 -0.92; O 1.65 0.20 -2.54; O 3.09 -0.53 0.04; O -1.30 2.01 -2.25; O -1.10 -1.02 2.98; O -0.36 1.97 2.69; In 3.03 1.24 -1.17"}, "cell's_gap_eV": {"r²SCAN": 0.78, "HSE06": 1.74, "DD-PBE0": 2.32, "HISS": 2.67, "HSE06, relaxed": 1.84}, "calculated_static_permittivity_in_the_correction": 16.6, "charges": [{"charge": "+2", "starting_structures": "27, of which 4 went to another place or bonding", "has_settled_at_another_O_site": {"its_metals_(and_how_many_O_each_has)": "In at 2.15 Å (5 O), In at 2.17 Å (6 O), In at 2.22 Å (6 O), In at 2.24 Å (5 O)", "Bader_charge_e": -1.28, "electron's_potential_energy_over_the_mean_at_O_eV": -0.25}, "from_the_chosen_site_Å": 2.68, "film's_change": {"furthest_move": "O by 2.53 Å", "move_over_0.5_Å": "6 O", "bonds_broken": "8 In–O", "bonds_made": "8 In–O"}, "atoms_within_3.5_Å_xyz": "O 1.20 0.89 -0.90; O 1.12 -0.34 1.72; In -0.32 -0.01 -2.11; In 1.94 -0.99 -0.26; In 0.61 1.66 1.35; O -1.44 1.55 1.02; O -1.24 -2.09 0.58; In -2.43 -0.30 0.73; O 0.48 -1.94 -1.68; O -2.37 -0.20 -1.50; In 0.34 -2.22 1.96; O -0.71 2.13 -2.67", "formation_energy_eV": {"r²SCAN": 1.28, "HSE06": 1.28, "DD-PBE0": 1.81, "HISS": 2.31}, "of_which_the_images'_correction_in_r²SCAN_eV": 0.25, "a_lower_form_one_hop_away": {"hop": "the vacancy moves", "barrier_in_r²SCAN_eV": 0.66, "formation_energy_eV": {"r²SCAN": 0.97, "HSE06": 0.96, "DD-PBE0": 1.49, "HISS": 1.88}}, "formation_energy_at_the_chosen_site,_before_it_settles_eV": {"r²SCAN": 1.71, "HSE06": 1.71, "DD-PBE0": 2.23, "HISS": 2.72, "HSE06, relaxed": 1.78}}, {"charge": "+1", "starting_structures": "4, of which 4 gave electrons to the conduction band", "no_form": "r²SCAN found none here, and the hybrids weren't tried."}, {"charge": "0", "starting_structures": "34, of which 10 gave electrons to the conduction band", "trapped_electrons": {"of_the_highest_filled_level": "In with 4 O has 17% (and gains 0.56 e), In with 5 O has 9% (and gains 0.30 e)", "closest_of_those_metals": "In–In at 2.88 Å, against 3.14 in the perfect film"}, "film's_change": {"furthest_move": "O by 0.79 Å", "move_over_0.5_Å": "1 O", "bonds_broken": "1 In–O", "bonds_made": "1 In–O"}, "atoms_within_3.5_Å_xyz": "In -1.04 -1.24 0.85; In 1.38 0.23 1.31; In -0.97 1.98 -0.03; O 1.09 2.21 -0.65; O -0.85 -2.30 -0.91; O 0.99 -2.03 1.54; O -2.44 0.85 0.90; In 0.54 -1.67 -2.27; O 1.62 0.14 -2.48; O 3.02 -0.52 0.10; O -1.30 1.98 -2.19; O -1.13 -1.00 3.03; In 3.04 1.20 -1.13; O -0.41 2.05 2.77", "trapped_electrons'_Kohn–Sham_level_eV": {"r²SCAN": -0.03, "HSE06": -0.42, "DD-PBE0": -0.98, "HISS": -0.82, "HSE06, relaxed": -0.62}, "formation_energy_eV": {"r²SCAN": 3.33, "HSE06": 3.1, "DD-PBE0": 3.11, "HISS": 3.59, "HSE06, relaxed": 3.08}}], "level_(+2/0)_from_the_conduction_edge_eV": {"r²SCAN": 1.03, "HSE06": 0.91, "DD-PBE0": 0.65, "HISS": 0.64}, "that_level_with_the_lower_forms_one_hop_away_eV": {"r²SCAN": 1.18, "HSE06": 1.07, "DD-PBE0": 0.81, "HISS": 0.86}, "stable_charge_at_the_conduction_edge,_before_any_hop": {"r²SCAN": "+2", "HSE06": "+2", "DD-PBE0": "+2", "HISS": "+2"}, "those_methods_agree_on_it": true, "levels_with_every_charge_at_the_chosen_site_eV": {"(+2/0)": {"r²SCAN": 0.81, "HSE06": 0.7, "DD-PBE0": 0.44, "HISS": 0.44, "HSE06, relaxed": 0.65}}, "notes": ["At charge +2, relaxing in HSE06 led to another structure, with a move of 0.6 Å, so that has no value.", "At charge 0, in r²SCAN, the highest filled level lies over the conduction edge or within 0.3 eV of it, so in a larger cell the band may take its electrons.", "At charge 0, r²SCAN's search found a way under 0.2 eV high on which it gives electrons to the conduction band."], "note_on_the_runs": "A run of rough relaxations has up to four, with the time of all and the steps of the longest.", "run_times": ["rough r²SCAN relaxations of a search, in our DFT code, 43 runs (149 to 150 atoms): 46 to 1,286 s each on 4 vCPUs (AMD EPYC, Intel Xeon).", "relaxations with a learned potential, and not DFT, 2 runs (149 atoms): 3 to 5 s each on one shared H100.", "r²SCAN relaxation and single point, in our DFT code, 6 runs (149 to 150 atoms): 130 to 403 s each on 8 vCPUs (AMD EPYC, Intel Xeon).", "single points in HSE06, DD-PBE0, HISS, with the search for lower states, in our DFT code, 4 runs (149 to 150 atoms): 36 to 45 s each on one H100.", "HSE06 relaxation and single point, in our DFT code, 4 runs (149 to 150 atoms): 20 to 33 s each on one H100.", "the molecule O₂ in each method, in our DFT code (2 atoms): 202 s on 8 vCPUs (AMD EPYC).", "r²SCAN force constants by finite differences, in our DFT code (150 atoms): 162 s on 8 vCPUs (AMD EPYC).", "single points in r²SCAN, HSE06, DD-PBE0, HISS, with the search for lower states, in our DFT code (150 atoms): 3,987 s on 32 vCPUs (Intel Xeon).", "single points in HSE06, with the search for lower states, in our DFT code (150 atoms): 543 s on 32 vCPUs (AMD EPYC)."]}